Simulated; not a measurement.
{"formula": "La2ScMgO", "space_group": "P4/mmm", "property": "Bader charges", "method": {"name": "r²SCAN, with Bader's analysis of the density", "program": "our DFT code", "known_error": "In our tests on over 100 crystals, our DFT code's and VASP's mean charges of an element differed by 0.01 e in the median, and by about 0.3 e at most, in perchlorates, where our DFT code's match a calculation with all the electrons."}, "notes": ["A Bader charge is not an oxidation state: in a salt it's usually smaller, and in an alloy it also counts how the atoms share the space.", "Our own script averages the atoms' charges, and gives any maximum of the density on a bond between two like atoms of a non-metal or metalloid to those atoms.", "Electrons between the atoms, as in an electride, count as an atom's unless the density has a maximum there."], "structure": {"cell": {"a": 5.402, "c": 4.175}, "sites": [["La", "2e", 0, 0.5, 0.5], ["Sc", "1a", 0, 0, 0], ["Mg", "1c", 0.5, 0.5, 0], ["O", "1b", 0, 0, 0.5]], "relaxed_in": "r²SCAN", "starting_structure": "a calculated one from the Alexandria database"}, "values": {"mean_charges_e": {"La": 0.76, "Sc": 0.2, "Mg": -0.22, "O": -1.5}, "mean_basin_volumes_Å3": {"La": 29.5, "Sc": 25.5, "Mg": 24.1, "O": 13.3}}, "ground_state": {"method": "r²SCAN", "program": "our DFT code", "energy_above_hull_meV_per_atom": 20, "magnetic_order": "none"}, "run_times": {"this_property": ["Our DFT code, r²SCAN single point with Bader charges (5 atoms, 700 k-points): 17 s on 4 vCPUs (AMD EPYC)."]}}